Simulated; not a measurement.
{"formula": "PdAu5Zn2", "space_group": "Pbam", "property": "Mössbauer parameters", "of": {"nucleus": "197Au"}, "method": {"name": "r²SCAN", "program": "dft", "known_error": "Those of linear gold(I) were 11 to 38% too small, and those of square-planar gold(III) up to 1.9 mm/s off, most of all where the measured one is near zero."}, "notes": ["Spin–orbit coupling is left out, which can move the gradients at and beside Au. In our tests it moved some heavy elements' by next to nothing, and Bi's in Bi₂Se₃ by over half."], "values": {"sites": {"Au1": {"isomer_shift_mm_per_s": null, "quadrupole_splitting_mm_per_s": -1.22, "Vzz_1e21_V_per_m2": -11.4, "asymmetry": 0.26, "Vzz_axis": "at 51° to its shortest bond (to Au)"}, "Au2": {"isomer_shift_mm_per_s": null, "quadrupole_splitting_mm_per_s": -1.22, "Vzz_1e21_V_per_m2": -11.5, "asymmetry": 0.08, "Vzz_axis": "at 40° to its shortest bond (to Au)"}, "Au3": {"isomer_shift_mm_per_s": null, "quadrupole_splitting_mm_per_s": -1.2, "Vzz_1e21_V_per_m2": -11.2, "asymmetry": 0.22, "Vzz_axis": "along c"}}}, "structure": {"cell": {"a": 5.713, "b": 11.329, "c": 4.015}, "sites": [["Pd", "2a", 0, 0, 0], ["Au", "2c", 0, 0.5, 0], ["Au", "4g", 0.0027, 0.25, 0], ["Au", "4h", 0.2493, 0.1246, 0.5], ["Zn", "4h", 0.2344, 0.8816, 0.5]], "relaxed_in": "r²SCAN", "starting_structure": "a calculated one from the Alexandria database"}, "ground_state": {"method": "r²SCAN", "program": "dft", "energy_above_hull_meV_per_atom": 14, "magnetic_order": "none"}, "notes_on_the_results": {"notes": ["The parameters are for atoms at rest. Velocities are for the γ ray of 77.3 keV. The splitting has the sign of eQVzz, for the ground level's tabulated quadrupole moment Q of +547 mb (Stone, IAEA, INDC(NDS)-0833, 2021). A site's number counts its element's sites in the structure's order.", "At Au1 the isomer shift comes out as +0.42 mm/s.", "At Au2 the isomer shift comes out as +0.33 mm/s.", "At Au3 the isomer shift comes out as +0.51 mm/s.", "By Löwdin's projections in the DFT code, Au1's d orbitals hold 9.76 electrons, and dxy + dx²−y² − (dxz + dyz)/2 − dz² is +0.02, with z along the axis of Vzz; Au2's d orbitals hold 9.77 electrons, and dxy + dx²−y² − (dxz + dyz)/2 − dz² is +0.02, with z along the axis of Vzz; Au3's d orbitals hold 9.77 electrons, and dxy + dx²−y² − (dxz + dyz)/2 − dz² is +0.02, with z along the axis of Vzz. These counts move charge from anions to cations, so they compare only between sites with like neighbours, and to about 0.03 electron. A positive imbalance makes Vzz more positive, but uneven p orbitals, which aren't counted, often outweigh it.", "The isomer shift is against a source in Pt, from the density at the nucleus by a straight line that is fitted to the measured shifts of 12 sites. It misses those by nearly a fifth of their range, so the shift isn't given as a value."]}, "run_times": {"this_property": ["r²SCAN single point with electric field gradients (16 atoms, 704 k-points): 4.1 min on 4 vCPUs (Intel Xeon).", "r²SCAN single point with electric field gradients on a coarser k-mesh as a check (16 atoms, 324 k-points): 68 s on 4 vCPUs (Intel Xeon).", "r²SCAN single point (16 atoms, 324 k-points): 16 s on 16 vCPUs (AMD EPYC).", "Together these used 25 vCPU-minutes."]}}